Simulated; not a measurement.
{"formula": "Y3Rh3In2Sn", "space_group": "Amm2", "property": "relaxed structure and formation energy", "method": {"name": "r²SCAN", "program": "dft", "known_error": "On alloys and other crystals with few anions or none in our tests, it missed measured formation enthalpies by 0.05 eV per atom and volumes by 1.5% on average. Its competing phases and elements may have used any of our builds. Put on one zero, their energies agreed within 0.13 meV per atom in nine of ten, but about one magnetic run in fifty ended in another state."}, "notes": ["A learned potential took the relaxation's first steps, and DFT finished it. No distortion of lower symmetry was looked for, except any that an order of spins or orbitals brings, so the crystal may be unstable against one.", "The values with spin–orbit coupling rest on a further run, with no atom moved. All the others leave it out.", "The hull is built from a list of measured and predicted phases of these elements, in the same method. Most of those were relaxed by a learned potential and then loosely by DFT, which in a few left the potential's cell as it was.", "In our tests the cohesive energies of 22 transition metals missed by 0.4 eV per atom on average, and a compound carries its elements' errors in proportion.", "The states at the Fermi level are averaged over about 0.1 eV.", "A label such as Y1 counts that element's sites, in the structure's order.", "Our list of phases has no other structure of this formula, so none was compared.", "r²SCAN puts grey tin, the reference for Sn, about 0.1 eV per atom too far below white tin, the metal (against the real difference in Mehl et al., arXiv:2010.07168). So a metal's formation energy can be about 0.1 eV too high for each Sn atom, as our fit to measured intermetallics also finds, with a wide scatter. That changes its energy above the hull only where elemental Sn is a competing phase."], "values": {"formation_energy_eV_per_atom": -0.87, "energy_above_hull_meV_per_atom": 7, "cohesive_energy_eV_per_atom": 4.95, "band_gap_eV": 0.0, "states_at_fermi_level_per_eV_per_atom": 0.61, "unenhanced_sommerfeld_coefficient_mJ_per_K2_per_mol_of_atoms": 1.43, "density_g_per_cm3": 8.08, "volume_Å3_per_atom": 21.09, "magnetic_order": "none", "formation_energy_with_spin_orbit_eV_per_atom": -0.87, "band_gap_with_spin_orbit_eV": 0.0, "states_at_fermi_level_with_spin_orbit_per_eV_per_atom": 0.61, "dimensions_of_bonding": 3, "is_polar": true, "nearest_neighbours_Å": {"Rh–Sn": 2.7, "Rh–In": 2.76, "Y–Rh": 2.97}, "neighbours": {"Y1": "5 Rh (4 at 2.98 and 1 at 3.11 Å), 2 Sn at 3.19 Å and 4 In at 3.31 Å", "Y2": "5 Rh (2 at 2.97, 1 at 3.03 and 2 at 3.04 Å), 4 In (2 at 3.18 and 2 at 3.32 Å) and 2 Sn at 3.30 Å", "Rh1": "2 Sn at 2.70 Å, 4 In at 2.76 Å and 3 Y (2 at 3.03 and 1 at 3.11 Å)", "Rh2": "1 Sn at 2.80 Å, 2 In at 2.85 Å and 6 Y (2 at 2.97, 2 at 2.98 and 2 at 3.04 Å)", "In": "4 Rh (2 at 2.76 and 2 at 2.85 Å), 6 Y (2 at 3.18, 2 at 3.31 and 2 at 3.32 Å), 1 Sn at 3.33 Å and 1 In at 3.35 Å", "Sn": "4 Rh (2 at 2.70 and 2 at 2.80 Å), 6 Y (2 at 3.19 and 4 at 3.30 Å) and 2 In at 3.33 Å"}, "shortest_distances_of_other_pairs_Å": {"Y–Y": 3.9, "Rh–Rh": 3.9, "Sn–Sn": 3.9}, "lowest_mixture_of_other_formulas": [{"formula": "YRhIn", "space_group": "Pnma", "share_of_atoms": 0.667, "formation_energy_eV_per_atom": -0.839, "structure_is_by_analogy": true}, {"formula": "YRhSn", "space_group": "P-62m", "share_of_atoms": 0.333, "formation_energy_eV_per_atom": -0.951, "structure_is_from": "the Materials Project"}], "energy_above_that_mixture_meV_per_atom": 7}, "structure": {"cell": {"a": 3.895, "b": 13, "c": 7.497}, "sites": [["Y", "2a", 0, 0, 0], ["Y", "4d", 0, 0.2029, 0.3863], ["Rh", "2a", 0, 0, 0.5854], ["Rh", "4e", 0.5, 0.1644, 0.0948], ["In", "4e", 0.5, 0.1287, 0.7203], ["Sn", "2b", 0.5, 0, 0.3362]], "relaxed_in": "r²SCAN", "before_relaxation": {"source": "a calculated one from the Open Quantum Materials Database", "space_group": "Amm2", "cell": {"a": 3.895, "b": 13.131, "c": 7.541}, "sites": [["Y", "2a", 0, 0, 0], ["Y", "4d", 0, 0.2023, 0.3876], ["Rh", "2a", 0, 0, 0.5862], ["Rh", "4e", 0.5, 0.165, 0.0955], ["In", "4e", 0.5, 0.1289, 0.7217], ["Sn", "2b", 0.5, 0, 0.3343]]}}, "notes_on_the_results": {"notes": ["The formation energy is relative to hcp Y (ferromagnetic in r²SCAN, unlike the real metal; the moments lower that metal by about 40 meV per Y atom), fcc Rh, tetragonal In and grey Sn.", "No lower state came from starting with parallel or opposed spins."]}, "run_times": {"relaxation_and_ground_state": ["The learned potential PET-MAD, first guess at the structure, which DFT may not use (9 atoms): 11 s on 4 vCPUs (AMD EPYC).", "r²SCAN single point, 9 runs (9 atoms): from 14 s (168 k-points, light settings) to 45 s (168 k-points, spin-polarised, light settings) on 4 vCPUs (AMD EPYC), summing to 4.1 min.", "r²SCAN single point, 3 runs (18 atoms, spin-polarised, light settings): from 19 s (84 k-points) to 23 s (96 k-points) on 16 vCPUs (AMD EPYC), summing to 64 s.", "r²SCAN relaxation (9 atoms, 224 k-points, 5 steps): 15 s on 16 vCPUs (AMD EPYC).", "r²SCAN single point with band energies (9 atoms, 240 k-points, bands at 202 k-points): 14 s on 16 vCPUs (AMD EPYC).", "r²SCAN single point with density of states (9 atoms, 128 k-points, 1,024-point k-mesh for the density of states): 12 s on 16 vCPUs (AMD EPYC).", "r²SCAN+SOC single point with density of states (9 atoms, 128 k-points, 1,024-point k-mesh for the density of states): 38 s on 16 vCPUs (AMD EPYC).", "Together these used 55 vCPU-minutes."]}}